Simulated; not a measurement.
{"material": "amorphous P₀.₈Hf₀.₂O₂.₄ on InSb", "family": "amorphous insulators on silicon, germanium and other cubic channels", "design": {"channel": "InSb", "host": "P", "guest": "Hf", "share": 0.2, "nitrogen": 0}, "what": "one periodic stack of amorphous P₀.₈Hf₀.₂O₂.₄ and InSb(001), with two interfaces", "formula": "Hf11In48O144P44Sb40", "method": "A stack is periodic, with two abrupt interfaces on InSb(001), and has no native oxide, interlayer, hydrogen or fixed charge. Both of the channel's faces end in In. The insulator has just enough extra anions to take the electrons of the faces' cut bonds. The insulator was melted and quenched between the faces by the learned potential PET-MAD, with every mass set to 25 u, under restraints that keep the channel whole, its back bonds free of anions, the anions apart and the film unpolarised. Then r²SCAN relaxed it for up to about eight steps at one k-point, with the channel's inner planes held, and lined up the two sides by the potentials at their atoms. The insulator's edges are medians over 6 cells of the glass alone, which PET-MAD quenched and r²SCAN relaxed. They are from PBE0 with 1/ε∞ of exact exchange, in one snapshot of PET-MAD's zero-point and 300 K vibrations. The channel's edges are HSE06's at r²SCAN's lattice, with the valence edge raised as spin–orbit coupling raises r²SCAN's. The code is our DFT code, but for the channel's lattice and spin–orbit shift and the glass's ε∞, which are VASP's.", "check_against_measurements": {"summary": "This method failed its check, against internal photoemission from one group on 12 channels and photoemission from seven groups on silicon. Between channels, a change in the insulator's conduction edge over the channel's valence edge was 0.68 eV off (root mean square), where 0.5 was allowed and predicting no change gives 0.70. A change of insulator was 0.69 eV off for electrons, against 0.64, and 0.87 for holes, against 0.92. Without silica, both were about twice as far off as predicting no change. Against internal photoemission, the conduction edges of insulators other than silica lay 0.5 eV too low on silicon, on average, and 0.5 eV too high on germanium. Barriers for holes were 0.7 eV too high on average, and Al₂O₃'s and HfO₂'s on silicon 0.9 to 2.3 eV too high. Nine of the alloy channels weren't compared, SiGe among them. The channel's gap, which the barrier for electrons subtracts, is unchecked, as are the density, the permittivity and the bonds.", "properties": {}}, "caveats": ["The potential feels no long-range field, and it sets where the ions near the interface end up, and so the interface's dipole. Melting eight pairs again in r²SCAN moved their mean barriers by up to 0.7 eV, and the standard errors leave that out.", "A stack has a gap if r²SCAN gives it over 0.3 eV at its one k-point. The others are averaged in, and the mean is unsound if they are the majority.", "By our own rule, a cell is partly crystallised if its cations' strongest Bragg peak is over half a perfect crystal's. Glassy ones have 0.15 to 0.4 of it, and some lie between.", "The hybrid's gaps of these glasses can miss those of real films by about 2 eV either way. Silica's is 9.9 eV against a measured 8.9 (Afanas'ev and Stesmans, 2000)."], "caution": "Some of these results are doubtful; see the notes after them.", "this_stack": {"electron_barrier_ev": null, "hole_barrier_ev": null, "r2scan_gap_at_one_k_point_ev": 0.113}, "mean_of_all_stacks": {"electron_barrier_ev": null, "hole_barrier_ev": null, "percent_with_a_gap": 0.0}, "partly_crystallised": false, "strongest_bragg_peak_of_the_cations": 0.245, "mean_atom_of_the_channel_faces": {"bonds_to_insulator_anions": 2.625, "bonds_to_insulator_cations": 0.0, "bonds_along_the_face": 0.0, "share_with_under_four_bonds": 0.0}, "largest_force_left_ev_angstrom": 0.191, "quench_ps": 14.1, "structure_from_learned_potential": {"lattice_angstrom": [[13.113, 0.0, 0.0], [0.0, 13.113, 0.0], [0.0, 0.0, 39.25]], "sites_fractional": [["In", 0.0336, 0.0112, 0.4099], ["In", 0.2147, 0.2542, 0.4212], ["In", 0.0091, 0.5355, 0.4049], ["In", 0.3484, 0.7342, 0.4336], ["In", 0.4599, 0.9802, 0.4108], ["In", 0.7791, 0.2429, 0.4394], ["In", 0.5207, 0.482, 0.4076], ["In", 0.7421, 0.7382, 0.4213], ["Sb", 0.1207, 0.3805, 0.3719], ["Sb", 0.3557, 0.1353, 0.3752], ["Sb", 0.1495, 0.8588, 0.3774], ["Sb", 0.3835, 0.6176, 0.3753], ["Sb", 0.6514, 0.3457, 0.3782], ["Sb", 0.8733, 0.1299, 0.3807], ["Sb", 0.6257, 0.8758, 0.3776], ["Sb", 0.8615, 0.639, 0.3686], ["In", 0.994, 0.2474, 0.3343], ["In", 0.2453, 0.9977, 0.3343], ["In", 0.0088, 0.7633, 0.3344], ["In", 0.2504, 0.501, 0.3329], ["In", 0.4997, 0.2472, 0.3365], ["In", 0.7518, 0.002, 0.336], ["In", 0.5043, 0.7522, 0.3347], ["In", 0.7438, 0.4917, 0.3342], ["Sb", 0.125, 0.125, 0.2923], ["Sb", 0.375, 0.375, 0.2923], ["Sb", 0.125, 0.625, 0.2923], ["Sb", 0.375, 0.875, 0.2923], ["Sb", 0.625, 0.125, 0.2923], ["Sb", 0.875, 0.375, 0.2923], ["Sb", 0.625, 0.625, 0.2923], ["Sb", 0.875, 0.875, 0.2923], ["In", 0.0, 0.0, 0.2506], ["In", 0.25, 0.25, 0.2506], ["In", 0.0, 0.5, 0.2506], ["In", 0.25, 0.75, 0.2506], ["In", 0.5, 0.0, 0.2506], ["In", 0.75, 0.25, 0.2506], ["In", 0.5, 0.5, 0.2506], ["In", 0.75, 0.75, 0.2506], ["Sb", 0.125, 0.375, 0.2088], ["Sb", 0.375, 0.125, 0.2088], ["Sb", 0.125, 0.875, 0.2088], ["Sb", 0.375, 0.625, 0.2088], ["Sb", 0.625, 0.375, 0.2088], ["Sb", 0.875, 0.125, 0.2088], ["Sb", 0.625, 0.875, 0.2088], ["Sb", 0.875, 0.625, 0.2088], ["In", 0.0, 0.25, 0.167], ["In", 0.25, 0.0, 0.167], ["In", 0.0, 0.75, 0.167], ["In", 0.25, 0.5, 0.167], ["In", 0.5, 0.25, 0.167], ["In", 0.75, 0.0, 0.167], ["In", 0.5, 0.75, 0.167], ["In", 0.75, 0.5, 0.167], ["Sb", 0.125, 0.125, 0.1253], ["Sb", 0.375, 0.375, 0.1253], ["Sb", 0.125, 0.625, 0.1253], ["Sb", 0.375, 0.875, 0.1253], ["Sb", 0.625, 0.125, 0.1253], ["Sb", 0.875, 0.375, 0.1253], ["Sb", 0.625, 0.625, 0.1253], ["Sb", 0.875, 0.875, 0.1253], ["In", 0.0069, 0.993, 0.084], ["In", 0.2525, 0.2498, 0.0834], ["In", 0.9956, 0.5055, 0.0825], ["In", 0.2713, 0.7283, 0.0837], ["In", 0.4996, 0.0011, 0.0848], ["In", 0.7602, 0.2391, 0.0828], ["In", 0.5115, 0.4919, 0.0834], ["In", 0.758, 0.7437, 0.083], ["Sb", 0.1169, 0.3702, 0.0429], ["Sb", 0.3724, 0.1196, 0.0429], ["Sb", 0.1351, 0.8576, 0.0479], ["Sb", 0.3686, 0.584, 0.0416], ["Sb", 0.6513, 0.3797, 0.0418], ["Sb", 0.8786, 0.1064, 0.0426], ["Sb", 0.6165, 0.8631, 0.0476], ["Sb", 0.901, 0.648, 0.0376], ["In", 0.0083, 0.2329, 0.9988], ["In", 0.2397, 0.9873, 0.0025], ["In", 0.037, 0.7835, 0.9861], ["In", 0.1657, 0.5009, 0.9886], ["In", 0.5103, 0.2488, 0.0094], ["In", 0.7692, 0.9427, 0.0042], ["In", 0.496, 0.7205, 0.0078], ["In", 0.7703, 0.5238, 0.9994], ["O", 0.1108, 0.8711, 0.8461], ["O", 0.148, 0.8121, 0.7906], ["O", 0.6151, 0.2358, 0.5462], ["O", 0.5483, 0.0503, 0.4488], ["O", 0.6626, 0.6373, 0.9848], ["O", 0.1047, 0.9923, 0.7059], ["O", 0.0996, 0.0517, 0.9357], ["O", 0.2869, 0.8681, 0.5517], ["O", 0.9839, 0.3826, 0.7602], ["O", 0.9333, 0.02, 0.7321], ["O", 0.5992, 0.5872, 0.4966], ["O", 0.7851, 0.7924, 0.5872], ["O", 0.7197, 0.8697, 0.6402], ["O", 0.9771, 0.8441, 0.7039], ["O", 0.9434, 0.0182, 0.6721], ["O", 0.8429, 0.4996, 0.9527], ["O", 0.7705, 0.8406, 0.8348], ["O", 0.4312, 0.5893, 0.9273], ["P", 0.8102, 0.6982, 0.5614], ["P", 0.0193, 0.0331, 0.9667], ["O", 0.9474, 0.1974, 0.7758], ["O", 0.2162, 0.6446, 0.8294], ["O", 0.9567, 0.2425, 0.7149], ["Hf", 0.9877, 0.1107, 0.8157], ["P", 0.3597, 0.9462, 0.5297], ["O", 0.496, 0.4628, 0.5516], ["O", 0.7008, 0.2324, 0.6045], ["O", 0.7992, 0.3834, 0.4651], ["O", 0.4437, 0.1791, 0.7448], ["O", 0.56, 0.6582, 0.5584], ["O", 0.7188, 0.3715, 0.6874], ["O", 0.4392, 0.8525, 0.5247], ["P", 0.358, 0.6511, 0.9072], ["Hf", 0.9766, 0.3531, 0.8652], ["O", 0.379, 0.3268, 0.4975], ["O", 0.2959, 0.17, 0.5222], ["O", 0.1379, 0.2274, 0.961], ["O", 0.0701, 0.9874, 0.7963], ["Hf", 0.3987, 0.4229, 0.9392], ["O", 0.8272, 0.1894, 0.6524], ["O", 0.4966, 0.2335, 0.4322], ["O", 0.6573, 0.8987, 0.893], ["P", 0.0089, 0.2528, 0.4765], ["P", 0.7223, 0.1774, 0.6388], ["O", 0.3014, 0.181, 0.4621], ["P", 0.8708, 0.8871, 0.8239], ["O", 0.2789, 0.3967, 0.4475], ["O", 0.7429, 0.0361, 0.9616], ["P", 0.6745, 0.2776, 0.7001], ["O", 0.4658, 0.2004, 0.9082], ["O", 0.8558, 0.4467, 0.8567], ["Hf", 0.4602, 0.5833, 0.5195], ["O", 0.8677, 0.7696, 0.8995], ["P", 0.9955, 0.2727, 0.7503], ["P", 0.0218, 0.8877, 0.4799], ["P", 0.1915, 0.2173, 0.7782], ["O", 0.2572, 0.9653, 0.8143], ["O", 0.2683, 0.7011, 0.9278], ["O", 0.7392, 0.1981, 0.7185], ["O", 0.6305, 0.717, 0.6142], ["O", 0.9188, 0.6694, 0.5611], ["O", 0.2506, 0.313, 0.7866], ["P", 0.4641, 0.7427, 0.8491], ["P", 0.2529, 0.747, 0.9659], ["O", 0.3978, 0.1772, 0.8061], ["O", 0.4025, 0.74, 0.8864], ["O", 0.6045, 0.6065, 0.4315], ["O", 0.3571, 0.0084, 0.6263], ["O", 0.5694, 0.2916, 0.719], ["O", 0.4073, 0.4648, 0.6103], ["O", 0.1262, 0.321, 0.8816], ["P", 0.1855, 0.139, 0.9423], ["O", 0.5211, 0.4147, 0.9041], ["Hf", 0.0677, 0.7161, 0.8203], ["O", 0.0545, 0.0445, 0.8661], ["O", 0.3065, 0.9838, 0.4991], ["O", 0.5726, 0.7911, 0.9674], ["O", 0.1288, 0.1801, 0.808], ["O", 0.4736, 0.1647, 0.4925], ["P", 0.1266, 0.6921, 0.4622], ["O", 0.638, 0.2067, 0.6649], ["O", 0.6116, 0.2162, 0.7781], ["O", 0.0356, 0.4919, 0.9587], ["O", 0.356, 0.7657, 0.9811], ["O", 0.4606, 0.3418, 0.9729], ["O", 0.0941, 0.8102, 0.4591], ["O", 0.639, 0.7579, 0.4653], ["O", 0.1972, 0.1166, 0.6212], ["P", 0.0769, 0.4763, 0.7915], ["O", 0.1427, 0.0928, 0.4398], ["O", 0.2999, 0.2746, 0.8574], ["O", 0.7077, 0.0602, 0.6286], ["O", 0.3713, 0.882, 0.4361], ["O", 0.8532, 0.6982, 0.4557], ["P", 0.3863, 0.1117, 0.7734], ["O", 0.1928, 0.8467, 0.9633], ["O", 0.5672, 0.0058, 0.9386], ["P", 0.1597, 0.9198, 0.8063], ["Hf", 0.9077, 0.6733, 0.4988], ["O", 0.5731, 0.7181, 0.8591], ["P", 0.308, 0.5835, 0.8398], ["P", 0.895, 0.4352, 0.4784], ["O", 0.943, 0.1188, 0.9647], ["O", 0.2642, 0.1345, 0.7631], ["O", 0.5922, 0.5234, 0.604], ["O", 0.9168, 0.1925, 0.4641], ["Hf", 0.8672, 0.1237, 0.7015], ["P", 0.9379, 0.4299, 0.9511], ["O", 0.599, 0.079, 0.881], ["O", 0.9442, 0.2191, 0.8485], ["P", 0.6756, 0.7366, 0.9626], ["O", 0.9641, 0.3493, 0.4972], ["O", 0.108, 0.6438, 0.4276], ["O", 0.1905, 0.9343, 0.6498], ["O", 0.6896, 0.707, 0.9253], ["O", 0.1157, 0.2432, 0.7481], ["P", 0.5477, 0.1641, 0.4568], ["O", 0.8707, 0.993, 0.8082], ["O", 0.4339, 0.826, 0.5898], ["O", 0.3009, 0.5775, 0.8814], ["P", 0.2331, 0.2838, 0.8884], ["O", 0.7633, 0.614, 0.8613], ["P", 0.5667, 0.968, 0.8985], ["O", 0.7663, 0.8011, 0.9759], ["O", 0.9196, 0.349, 0.9791], ["O", 0.0395, 0.8718, 0.9035], ["O", 0.9723, 0.9272, 0.9665], ["P", 0.6396, 0.0832, 0.9571], ["O", 0.343, 0.5062, 0.4987], ["P", 0.5939, 0.2312, 0.5823], ["O", 0.9234, 0.9127, 0.8601], ["Hf", 0.7192, 0.7536, 0.8771], ["P", 0.2076, 0.95, 0.691], ["Hf", 0.4824, 0.9906, 0.6017], ["O", 0.5911, 0.1178, 0.9899], ["O", 0.3004, 0.4935, 0.9667], ["O", 0.4125, 0.0054, 0.7716], ["O", 0.0276, 0.7025, 0.8721], ["O", 0.0772, 0.2946, 0.4487], ["O", 0.2721, 0.0841, 0.9601], ["O", 0.0278, 0.5873, 0.7964], ["O", 0.0728, 0.1899, 0.5021], ["O", 0.4682, 0.3474, 0.7717], ["O", 0.4131, 0.0173, 0.5543], ["O", 0.0864, 0.0494, 0.9987], ["O", 0.9598, 0.8255, 0.5048], ["O", 0.6476, 0.1779, 0.9319], ["O", 0.0467, 0.421, 0.8248], ["O", 0.0609, 0.6471, 0.4904], ["O", 0.7207, 0.9988, 0.6889], ["P", 0.2501, 0.0397, 0.6408], ["Hf", 0.3821, 0.3286, 0.8149], ["P", 0.3637, 0.2089, 0.4943], ["O", 0.6256, 0.2697, 0.8782], ["P", 0.9811, 0.7565, 0.9033], ["O", 0.7709, 0.7217, 0.5265], ["O", 0.5099, 0.3758, 0.8418], ["P", 0.5774, 0.3831, 0.8726], ["O", 0.9481, 0.3795, 0.916], ["O", 0.8739, 0.5177, 0.5049], ["P", 0.037, 0.9332, 0.8694], ["O", 0.96, 0.9421, 0.4529], ["O", 0.9607, 0.4794, 0.4506], ["O", 0.5446, 0.3343, 0.5979], ["O", 0.2862, 0.3476, 0.9155], ["O", 0.0139, 0.7163, 0.9376], ["O", 0.5587, 0.9665, 0.6496], ["O", 0.0952, 0.9615, 0.498], ["O", 0.269, 0.0554, 0.6814], ["P", 0.4967, 0.4428, 0.59], ["P", 0.9854, 0.9545, 0.703], ["O", 0.7406, 0.6098, 0.5786], ["O", 0.4354, 0.8271, 0.8277], ["O", 0.4152, 0.6347, 0.8345], ["O", 0.3681, 0.6851, 0.5476], ["O", 0.2396, 0.6948, 0.4707], ["O", 0.4634, 0.9369, 0.8906], ["O", 0.4615, 0.675, 0.4723], ["O", 0.5345, 0.1394, 0.5972], ["O", 0.6716, 0.4512, 0.8697], ["Hf", 0.1806, 0.0872, 0.4875], ["P", 0.3629, 0.4216, 0.4719], ["P", 0.3847, 0.7947, 0.557], ["P", 0.7604, 0.5061, 0.8449], ["P", 0.6842, 0.8237, 0.6056], ["P", 0.6722, 0.9761, 0.6561], ["O", 0.6546, 0.1967, 0.4683], ["O", 0.6194, 0.8969, 0.5866], ["O", 0.2599, 0.8712, 0.7097], ["O", 0.4661, 0.4471, 0.4566], ["O", 0.1802, 0.6711, 0.984], ["P", 0.531, 0.2579, 0.7567], ["O", 0.9409, 0.8042, 0.8091], ["P", 0.6242, 0.6238, 0.587], ["O", 0.2213, 0.1711, 0.9056], ["P", 0.5719, 0.1827, 0.8992], ["P", 0.5802, 0.6591, 0.4658], ["O", 0.7306, 0.4997, 0.8093], ["O", 0.3157, 0.4772, 0.8265]]}, "structure_after_r2scan": {"lattice_angstrom": [[13.113, 0.0, 0.0], [0.0, 13.113, 0.0], [0.0, 0.0, 39.25]], "sites_fractional": [["In", 0.0291, 0.0193, 0.4103], ["In", 0.2167, 0.2629, 0.4197], ["In", 0.0075, 0.5359, 0.4069], ["In", 0.3411, 0.7383, 0.4339], ["In", 0.4612, 0.9815, 0.4108], ["In", 0.7711, 0.26, 0.4403], ["In", 0.5247, 0.4915, 0.4081], ["In", 0.7365, 0.7425, 0.4234], ["Sb", 0.1159, 0.3841, 0.3714], ["Sb", 0.3582, 0.1381, 0.3757], ["Sb", 0.1449, 0.8672, 0.3778], ["Sb", 0.3823, 0.6199, 0.3759], ["Sb", 0.6538, 0.3528, 0.379], ["Sb", 0.867, 0.1334, 0.3817], ["Sb", 0.6259, 0.8778, 0.3782], ["Sb", 0.8614, 0.6448, 0.371], ["In", 0.9913, 0.2442, 0.3347], ["In", 0.2491, 0.0003, 0.3345], ["In", 0.0092, 0.7627, 0.3349], ["In", 0.2513, 0.5011, 0.3332], ["In", 0.502, 0.2486, 0.3369], ["In", 0.7538, 0.003, 0.3361], ["In", 0.5054, 0.7531, 0.335], ["In", 0.7498, 0.497, 0.3347], ["Sb", 0.125, 0.125, 0.2923], ["Sb", 0.375, 0.375, 0.2923], ["Sb", 0.125, 0.625, 0.2923], ["Sb", 0.375, 0.875, 0.2923], ["Sb", 0.625, 0.125, 0.2923], ["Sb", 0.875, 0.375, 0.2923], ["Sb", 0.625, 0.625, 0.2923], ["Sb", 0.875, 0.875, 0.2923], ["In", 0.0, 0.0, 0.2506], ["In", 0.25, 0.25, 0.2506], ["In", 0.0, 0.5, 0.2506], ["In", 0.25, 0.75, 0.2506], ["In", 0.5, 0.0, 0.2506], ["In", 0.75, 0.25, 0.2506], ["In", 0.5, 0.5, 0.2506], ["In", 0.75, 0.75, 0.2506], ["Sb", 0.125, 0.375, 0.2088], ["Sb", 0.375, 0.125, 0.2088], ["Sb", 0.125, 0.875, 0.2088], ["Sb", 0.375, 0.625, 0.2088], ["Sb", 0.625, 0.375, 0.2088], ["Sb", 0.875, 0.125, 0.2088], ["Sb", 0.625, 0.875, 0.2088], ["Sb", 0.875, 0.625, 0.2088], ["In", 0.0, 0.25, 0.167], ["In", 0.25, 0.0, 0.167], ["In", 0.0, 0.75, 0.167], ["In", 0.25, 0.5, 0.167], ["In", 0.5, 0.25, 0.167], ["In", 0.75, 0.0, 0.167], ["In", 0.5, 0.75, 0.167], ["In", 0.75, 0.5, 0.167], ["Sb", 0.125, 0.125, 0.1253], ["Sb", 0.375, 0.375, 0.1253], ["Sb", 0.125, 0.625, 0.1253], ["Sb", 0.375, 0.875, 0.1253], ["Sb", 0.625, 0.125, 0.1253], ["Sb", 0.875, 0.375, 0.1253], ["Sb", 0.625, 0.625, 0.1253], ["Sb", 0.875, 0.875, 0.1253], ["In", 0.0037, 0.9963, 0.084], ["In", 0.2526, 0.2489, 0.0829], ["In", 0.9967, 0.5045, 0.0819], ["In", 0.2697, 0.7284, 0.0834], ["In", 0.4999, 0.0017, 0.0837], ["In", 0.756, 0.2426, 0.0827], ["In", 0.5092, 0.4931, 0.0831], ["In", 0.7543, 0.7471, 0.0825], ["Sb", 0.1148, 0.3673, 0.0417], ["Sb", 0.3681, 0.1166, 0.0409], ["Sb", 0.1275, 0.8546, 0.0476], ["Sb", 0.3635, 0.5821, 0.0403], ["Sb", 0.6435, 0.3779, 0.0397], ["Sb", 0.8695, 0.1039, 0.0419], ["Sb", 0.617, 0.8665, 0.044], ["Sb", 0.8944, 0.6449, 0.0367], ["In", 0.9995, 0.2286, 0.999], ["In", 0.2322, 0.9804, 0.0012], ["In", 0.0245, 0.7754, 0.9866], ["In", 0.1565, 0.4972, 0.9868], ["In", 0.5003, 0.2497, 0.0068], ["In", 0.7744, 0.9376, 0.9982], ["In", 0.4887, 0.7237, 0.0071], ["In", 0.7601, 0.5221, 0.9987], ["O", 0.0981, 0.8697, 0.8459], ["O", 0.1381, 0.8096, 0.7906], ["O", 0.5536, 0.268, 0.5468], ["O", 0.5477, 0.05, 0.4492], ["O", 0.6533, 0.6348, 0.9835], ["O", 0.0644, 0.0142, 0.7015], ["O", 0.0855, 0.0407, 0.9357], ["O", 0.2703, 0.8772, 0.5494], ["O", 0.9545, 0.3838, 0.7654], ["O", 0.8875, 0.0315, 0.7241], ["O", 0.5889, 0.5968, 0.4995], ["O", 0.762, 0.8123, 0.5875], ["O", 0.6973, 0.8941, 0.6404], ["O", 0.9351, 0.8761, 0.6846], ["O", 0.9135, 0.0655, 0.6656], ["O", 0.8311, 0.4944, 0.9522], ["O", 0.7579, 0.8304, 0.8325], ["O", 0.4255, 0.5857, 0.9271], ["P", 0.7947, 0.7138, 0.5641], ["P", 0.0062, 0.0279, 0.9672], ["O", 0.9214, 0.1928, 0.7751], ["O", 0.2043, 0.6383, 0.8306], ["O", 0.9203, 0.2599, 0.7163], ["Hf", 0.9672, 0.1054, 0.8149], ["P", 0.3474, 0.9533, 0.5284], ["O", 0.4681, 0.4822, 0.5567], ["O", 0.6634, 0.2514, 0.6002], ["O", 0.7829, 0.3824, 0.4757], ["O", 0.4065, 0.188, 0.7374], ["O", 0.5461, 0.6731, 0.5605], ["O", 0.6578, 0.4031, 0.6782], ["O", 0.427, 0.8593, 0.5257], ["P", 0.3493, 0.6469, 0.908], ["Hf", 0.9596, 0.3447, 0.8663], ["O", 0.3811, 0.3318, 0.4957], ["O", 0.2936, 0.1788, 0.5208], ["O", 0.127, 0.218, 0.9597], ["O", 0.0544, 0.9829, 0.7955], ["Hf", 0.3854, 0.4176, 0.935], ["O", 0.7902, 0.2196, 0.6489], ["O", 0.5024, 0.2337, 0.4313], ["O", 0.6467, 0.8927, 0.8904], ["P", 0.0126, 0.2724, 0.475], ["P", 0.687, 0.2004, 0.6351], ["O", 0.3005, 0.1876, 0.4607], ["P", 0.8577, 0.8786, 0.8223], ["O", 0.2906, 0.4038, 0.4437], ["O", 0.7327, 0.0348, 0.9584], ["P", 0.6292, 0.3068, 0.6937], ["O", 0.4571, 0.1966, 0.9038], ["O", 0.8336, 0.432, 0.8582], ["Hf", 0.4485, 0.5949, 0.5214], ["O", 0.8544, 0.7622, 0.8971], ["P", 0.9642, 0.2773, 0.7519], ["P", 0.0193, 0.8971, 0.4806], ["P", 0.1629, 0.219, 0.7749], ["O", 0.2427, 0.9675, 0.8126], ["O", 0.2622, 0.6992, 0.9287], ["O", 0.7049, 0.2397, 0.7127], ["O", 0.6115, 0.7352, 0.6165], ["O", 0.9038, 0.6883, 0.5655], ["O", 0.224, 0.3122, 0.784], ["P", 0.4502, 0.7341, 0.848], ["P", 0.2417, 0.7458, 0.9665], ["O", 0.3703, 0.1702, 0.799], ["O", 0.3917, 0.734, 0.8857], ["O", 0.604, 0.6143, 0.4342], ["O", 0.3301, 0.0174, 0.6267], ["O", 0.5251, 0.3094, 0.7134], ["O", 0.3843, 0.4992, 0.6161], ["O", 0.1097, 0.3094, 0.8812], ["P", 0.172, 0.1281, 0.9412], ["O", 0.503, 0.4112, 0.8979], ["Hf", 0.0595, 0.7131, 0.8209], ["O", 0.0363, 0.0416, 0.8654], ["O", 0.3006, 0.9911, 0.4968], ["O", 0.5621, 0.7866, 0.9644], ["O", 0.1043, 0.1773, 0.8049], ["O", 0.4711, 0.1666, 0.4913], ["P", 0.1199, 0.6988, 0.4638], ["O", 0.5994, 0.225, 0.6604], ["O", 0.5776, 0.2177, 0.7688], ["O", 0.0235, 0.4893, 0.9581], ["O", 0.3424, 0.7685, 0.9827], ["O", 0.4492, 0.343, 0.9699], ["O", 0.0933, 0.8186, 0.4611], ["O", 0.6333, 0.7662, 0.4676], ["O", 0.1822, 0.1396, 0.6205], ["P", 0.0568, 0.473, 0.7935], ["O", 0.138, 0.1054, 0.4388], ["O", 0.276, 0.257, 0.854], ["O", 0.6782, 0.0816, 0.6255], ["O", 0.3635, 0.8866, 0.4339], ["O", 0.8484, 0.7104, 0.4585], ["P", 0.3533, 0.1133, 0.7651], ["O", 0.1779, 0.8427, 0.9625], ["O", 0.5572, 0.0034, 0.9351], ["P", 0.1462, 0.9184, 0.8059], ["Hf", 0.9, 0.6875, 0.5021], ["O", 0.5605, 0.7121, 0.8568], ["P", 0.2944, 0.575, 0.8413], ["P", 0.8819, 0.4409, 0.4797], ["O", 0.9324, 0.1149, 0.9641], ["O", 0.231, 0.1377, 0.7569], ["O", 0.5741, 0.5403, 0.6069], ["O", 0.9231, 0.2185, 0.458], ["Hf", 0.8266, 0.1507, 0.6987], ["P", 0.9267, 0.4259, 0.9515], ["O", 0.5918, 0.075, 0.8775], ["O", 0.9263, 0.2125, 0.8478], ["P", 0.6646, 0.7312, 0.96], ["O", 0.9656, 0.3654, 0.4967], ["O", 0.0974, 0.6514, 0.4293], ["O", 0.1559, 0.9555, 0.6468], ["O", 0.6756, 0.6974, 0.9229], ["O", 0.0835, 0.2493, 0.7464], ["P", 0.5489, 0.1638, 0.4569], ["O", 0.855, 0.9834, 0.8058], ["O", 0.4095, 0.8385, 0.5912], ["O", 0.2894, 0.572, 0.8828], ["P", 0.2165, 0.2698, 0.8866], ["O", 0.7502, 0.6052, 0.8589], ["P", 0.5571, 0.9642, 0.8952], ["O", 0.7572, 0.7955, 0.9712], ["O", 0.9105, 0.3462, 0.9799], ["O", 0.0214, 0.8693, 0.9028], ["O", 0.9527, 0.9235, 0.9685], ["P", 0.629, 0.0809, 0.9541], ["O", 0.3448, 0.5112, 0.4964], ["P", 0.5482, 0.2543, 0.5832], ["O", 0.9087, 0.9075, 0.8584], ["Hf", 0.7061, 0.7446, 0.875], ["P", 0.1666, 0.9658, 0.6886], ["Hf", 0.4558, 0.0055, 0.6023], ["O", 0.5789, 0.1177, 0.9861], ["O", 0.2794, 0.4886, 0.9584], ["O", 0.3775, 0.0079, 0.7587], ["O", 0.0179, 0.6989, 0.8721], ["O", 0.0908, 0.3174, 0.451], ["O", 0.2606, 0.0741, 0.9581], ["O", 0.0129, 0.5848, 0.7982], ["O", 0.0679, 0.2017, 0.5006], ["O", 0.4334, 0.3502, 0.7687], ["O", 0.3969, 0.0255, 0.5536], ["O", 0.0757, 0.0415, 0.9985], ["O", 0.9576, 0.8374, 0.5063], ["O", 0.6386, 0.1748, 0.9283], ["O", 0.0298, 0.4208, 0.8276], ["O", 0.0525, 0.6554, 0.4918], ["O", 0.696, 0.0317, 0.6865], ["P", 0.2245, 0.0565, 0.6402], ["Hf", 0.3552, 0.3193, 0.8132], ["P", 0.3632, 0.2146, 0.4928], ["O", 0.6169, 0.2672, 0.8748], ["P", 0.9672, 0.7525, 0.9028], ["O", 0.7589, 0.7315, 0.5284], ["O", 0.4894, 0.353, 0.8375], ["P", 0.5594, 0.3748, 0.867], ["O", 0.9359, 0.3729, 0.9167], ["O", 0.8742, 0.5312, 0.504], ["P", 0.0211, 0.9301, 0.8687], ["O", 0.9569, 0.9481, 0.453], ["O", 0.9219, 0.47, 0.4448], ["O", 0.5061, 0.3537, 0.6033], ["O", 0.2781, 0.3327, 0.9117], ["O", 0.9989, 0.7134, 0.9372], ["O", 0.5337, 0.9873, 0.6496], ["O", 0.0911, 0.9743, 0.4976], ["O", 0.2376, 0.0667, 0.6811], ["P", 0.4692, 0.4669, 0.5954], ["P", 0.9456, 0.9837, 0.6929], ["O", 0.7245, 0.6267, 0.582], ["O", 0.4172, 0.8144, 0.8256], ["O", 0.4021, 0.6228, 0.8349], ["O", 0.352, 0.6945, 0.5484], ["O", 0.2334, 0.6974, 0.4714], ["O", 0.4541, 0.9342, 0.8864], ["O", 0.4551, 0.684, 0.4726], ["O", 0.4967, 0.1582, 0.5982], ["O", 0.6445, 0.4496, 0.859], ["Hf", 0.176, 0.0998, 0.4864], ["P", 0.3695, 0.4264, 0.4701], ["P", 0.3668, 0.8044, 0.5577], ["P", 0.7506, 0.4988, 0.8416], ["P", 0.662, 0.8422, 0.6064], ["P", 0.6471, 0.0006, 0.6545], ["O", 0.6552, 0.1942, 0.4694], ["O", 0.594, 0.9123, 0.5873], ["O", 0.2086, 0.8813, 0.7073], ["O", 0.4752, 0.4497, 0.4566], ["O", 0.17, 0.6677, 0.984], ["P", 0.4933, 0.2651, 0.7507], ["O", 0.9309, 0.7975, 0.8083], ["P", 0.6078, 0.64, 0.59], ["O", 0.2043, 0.158, 0.9038], ["P", 0.5639, 0.1786, 0.8957], ["P", 0.5741, 0.668, 0.4681], ["O", 0.7425, 0.497, 0.8047], ["O", 0.2974, 0.4674, 0.8288]]}, "definitions": "The barrier for holes is the channel's valence edge less the insulator's, and that for electrons is the insulator's conduction edge less the channel's. By our own rule, the glass's valence edge passes over one filled level for every 20 anions, which in oxides usually puts it 0.2 to 0.7 eV under the highest, and with nitrogen can put it further. Its conduction edge passes over up to as many empty levels that are spread over fewer than ten atoms.", "notes_on_the_results": {"caveats": ["The channel has next to no gap in this calculation, and any that the real one has would lower the barrier for electrons."], "why_null": "Most of this design's stacks have no gap, so charge can cross their interfaces and pin the line-up. The mean barriers are left null, as are those of each stack with no gap."}, "run_times": ["r²SCAN and HSE06 on the channel's crystal in our DFT code (8 atoms): 59 s on 16 vCPUs (AMD EPYC).", "melt, quench and vibrations of the glass with PET-MAD, 6 runs (102 atoms): 901 to 1,815 s each on 4 vCPUs (AMD EPYC, Intel Xeon).", "r²SCAN relaxation of the glass in our DFT code, 6 runs (102 atoms): 179 to 1,545 s each on 16 vCPUs (AMD EPYC, Intel Xeon).", "levels of the glass in our DFT code, once with HSE06 and twice with dielectric-dependent PBE0, 6 runs (102 atoms): 426 to 597 s each on 16 vCPUs (Intel Xeon).", "melt and quench of the insulator on the channel with PET-MAD, 10 runs (287 atoms): 837 to 1,986 s each on 16 vCPUs (AMD EPYC, Intel Xeon).", "r²SCAN relaxation of the stack in our DFT code, 10 runs (287 atoms): 647 to 1,644 s each on 16 vCPUs (AMD EPYC, Intel Xeon)."]}